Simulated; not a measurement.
{"formula": "Y3Fe5O12", "space_group": "Ia-3d", "property": "relaxed structure and ground state", "method": {"name": "PBE", "program": "VASP 6.6.1", "in_general": "The crystal is relaxed with density functional theory in VASP, a plane-wave PAW code, using PBE, a GGA functional, with spin. DFT starts from a learned potential's guess (PET-MAD or PET-OMat) where that lies near the starting structure, and from the starting structure too where the guess goes far. A few collinear magnetic orders are tried wherever a moment survives, and the relaxation keeps the starting symmetry unless such an order lowers it. All this is at 0 K, for perfectly ordered crystals, without zero-point energy, spin–orbit coupling, a Hubbard U or long-range dispersion forces. VASP gives the energies, forces and stresses, and our own optimiser moves the atoms and the cell, with the stress corrected for the finite cutoff."}, "structure": {"cell": {"a": 12.416}, "sites": [["Y", "24c", 0.125, 0, 0.25], ["Fe", "16a", 0, 0, 0], ["Fe", "24d", 0.375, 0, 0.25], ["O", "96h", 0.0271, 0.0564, 0.6506]], "relaxed_in": "PBE", "starting_structure": "a measured one from the Crystallography Open Database", "before_relaxation": {"space_group": "Ia-3d", "cell": {"a": 12.375}, "sites": [["Y", "24c", 0.125, 0, 0.25], ["Fe", "16a", 0, 0, 0], ["Fe", "24d", 0.375, 0, 0.25], ["O", "96h", 0.0269, 0.057, 0.6501]]}}, "values": {"volume_Å3_per_atom": 11.96, "density_g_per_cm3": 5.12, "formation_energy_eV_per_atom": -2.172, "band_gap_eV": 0.65, "least_direct_gap_eV": 0.74, "magnetic_order": "ferrimagnetic", "net_spin_moment_μB_per_formula_unit": 5.0, "largest_atomic_spin_moment_μB": 3.54}, "measured": ["Measured at an unlisted temperature: a = 12.375 Å (Nakatsuka et al., Acta Crystallographica B, 1995; COD 2101364). The relaxed volume is 1.0% larger. In the measured cell, the relaxed fractional coordinates put every atom within 0.01 Å of its measured place."], "notes_on_the_results": {"notes": ["Relaxed Y₃Fe₅O₁₂: space group Ia-3d, 80 atoms in the primitive cell, 11.96 Å³ per atom, 5.12 g/cm³", "Neighbours: Y has 8 O (4 at 2.36 and 4 at 2.45 Å). Fe1 has 6 O at 2.02 Å [FeO₆ octahedron, angles 84 to 96°]. Fe2 has 4 O at 1.87 Å [FeO₄ tetrahedron, angles 99 to 115°]. O has 2 Fe at 1.87 and 2.02 Å (126° apart) and 2 Y at 2.36 and 2.45 Å. The shortest Y–Fe distance is 3.10 Å, Fe–Fe 3.47 Å and Y–Y 3.80 Å.", "Formation energy: −2.172 eV per atom, from hcp Y (space group P6_3/mmc), ferromagnetic bcc Fe (space group Im-3m) and O₂ molecules.", "Magnetism: undecided, since a doubled cell would be over our limit of 80 atoms, and so no order that alternates from cell to cell was tried. The results here are for the lowest order that was found without doubling the cell, which is ferrimagnetic, with a net moment of 5.00 μB per formula unit (μ₀M = 0.244 T). Spins are opposed in all of the Fe1–Fe2 pairs at 3.47 Å and in none of the Fe2–Fe2 pairs at 3.80 Å. The moments within atomic spheres, whose radii are about 0.4 of each atom's shortest bond and so grow with it, are Fe1 −3.54, Fe2 3.32, O 0.08 μB.", "This is the lowest state found from 12 collinear starts. On the structure relaxed from parallel spins, rougher runs with fewer k-points give the states these energies in meV per Fe, by the share of Fe1–Fe2 pairs that are opposed: this order (all at 3.49 Å), −406; half at 3.49 Å, −237; parallel, 0; no moments, +847. With each relaxed and with the full k-points, this state lies 419 meV per Fe below parallel spins. In the list, the states at 0 and +847 are metals.", "Band gap (PBE): 0.65 eV, from the top of the valence bands at Γ in the majority spin to the bottom of the conduction bands at Γ in the other. The least direct gap within one spin is 0.74 eV, at Γ."]}, "run_times": {"this_calculation": ["The learned potential PET-OMat, first guess at the structure, which DFT may not use (80 atoms): 10 s on 4 vCPUs (Intel Xeon).", "VASP, PBE single point, 17 runs (80 atoms): from 21 min to 2.3 h (both of those: 2×2×2 k-mesh, spin-polarised, light settings) on 32 vCPUs, summing to 11 h.", "The learned potential PET-OMat, finite-difference Hessian to precondition DFT's relaxation, 2 runs (80 atoms): 11 to 12 s each on 4 vCPUs.", "VASP, PBE relaxation, 2 runs (80 atoms, 3×3×3 k-mesh, spin-polarised): 90 min (5 steps) and 1.7 h (6 steps) on 32 vCPUs (AMD EPYC).", "VASP, PBE single point with band energies (80 atoms, 3×3×3 k-mesh, bands at 24 k-points, spin-polarised): 4.1 h on 32 vCPUs (Intel Xeon).", "Together these used 583 vCPU-hours."]}}